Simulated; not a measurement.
{"formula": "Nb2MoRu", "space_group": "P4/mmm", "property": "plasma frequency and Fermi velocity", "method": {"name": "r²SCAN", "program": "The DFT code and BoltzTraP2 26.3.1", "known_error": "In our tests on 28 metals, its plasma frequencies missed the measured ones by 13% in the median and were mostly too high, most of all in the magnets Fe and FeSn, at 1.7 and 2.6 times the measured."}, "notes": ["BoltzTraP2 interpolated the bands from 1800 irreducible k-points. The sums over the Fermi surface are at 300 K, without spin–orbit coupling. The plasma frequency is Drude's, unscreened. All electrons are taken to have one mean free path λ, which isn't calculated. Correlations that make electrons heavier are left out."], "values": {"plasma_frequency_eV": 4.25, "rms_fermi_velocity_1e5_m_per_s": 5.49, "resistivity_times_mean_free_path_1e-16_ohm_m2": 16.4, "lowest_plasma_frequency_eV": 4.01, "highest_plasma_frequency_eV": 4.36, "resistivity_times_mean_free_path_along_best_axis_1e-16_ohm_m2": 15.9, "resistivity_times_mean_free_path_along_worst_axis_1e-16_ohm_m2": 17.4}, "structure": {"cell": {"a": 3.192, "c": 6.371}, "sites": [["Nb", "2g", 0, 0, 0.2473], ["Mo", "1c", 0.5, 0.5, 0], ["Ru", "1d", 0.5, 0.5, 0.5]], "relaxed_in": "r²SCAN", "starting_structure": "a calculated one from the Open Quantum Materials Database"}, "ground_state": {"method": "r²SCAN", "program": "dft", "energy_above_hull_meV_per_atom": 14, "magnetic_order": "none"}, "notes_on_the_results": {"notes": ["The plasma frequency is 4.36 eV in the ab plane and 4.01 along c, with a root mean square of 4.25. On their own k-mesh, these sums have 0.37 states per eV and atom at the Fermi level.", "The resistivity times λ is 15.9 × 10⁻¹⁶ Ω m² in the ab plane and 17.4 along c, with a harmonic mean of 16.4.", "The remaining notes are on the crystal's structure and ground state.", "The crystal lies 14 meV per atom above another structure of this formula, one from the Materials Project in space group Fm-3m."]}, "run_times": {"this_property": ["r²SCAN single point with band energies, 6 runs (4 atoms, 648 k-points): from 6 s (bands at 108 k-points) to 17 s (bands at 671 k-points) on 4 vCPUs, summing to 77 s.", "r²SCAN single point with band energies (4 atoms, 648 k-points, bands at 1,800 k-points): 11 s on 16 vCPUs (AMD EPYC).", "BoltzTraP2, band interpolation and Boltzmann transport, 4 runs (4 atoms, 5 bands): from 7 s (108 irreducible k-points) to 25 s (1,800 irreducible k-points) on 4 vCPUs (Intel Xeon), summing to 51 s.", "Together these used 11 vCPU-minutes."]}}